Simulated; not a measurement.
{"formula": "Fe2GeO4", "space_group": "I4_1/a", "property": "a calculation that gave no result", "of": "a magnetic insulator's quasiparticle gap, and each spin's band edges", "method": {"name": "spin-polarised G₀W₀, starting from the crystal as relaxed in r²SCAN+U (U = 2.5 eV on Fe)", "program": "VASP 6.6.1", "settings": {"start": "r²SCAN"}, "in_general": "One step of many-body perturbation theory corrects each spin's band edges, in the ground state's magnetic order. Multiplets and phonons are left out, as is spin–orbit coupling unless named. Against 15 magnets' measured, mostly optical gaps, G₀W₀ from r²SCAN missed by 0.35 eV on average. From HSE06 it was near for Mn²⁺, and otherwise 0.8–1.8 eV too wide. In one more, nearly gapless in r²SCAN, both were far too narrow. VASP calculates every self-energy. Our own scripts extrapolate its results in mesh and basis, carry the basis's effect from state to state by a fit, interpolate between k-points, and add spin–orbit shifts from r²SCAN+U, or else PBEsol+U."}, "notes": ["Its times may leave out other runs that it had begun."], "structure": {"origin_choice": 2, "cell": {"a": 5.953, "c": 8.469}, "sites": [["Fe", "8c", 0, 0, 0], ["Ge", "4b", 0, 0.25, 0.625], ["O", "16f", 0.0054, 0.0062, 0.7463]], "relaxed_in": "r²SCAN+U (U = 2.5 eV on Fe)", "starting_structure": "a measured one from the Crystallography Open Database"}, "notes_on_the_results": {"notes": ["In VASP the d electrons didn't stay in the orbitals that they fill in the ground state."]}, "run_times": {"this_calculation": ["VASP, G₀W₀@r²SCAN quasiparticle energies with ground states in r²SCAN+U and r²SCAN (28 atoms, 2 k-points, 832 bands, 100 eV screening cutoff, spin-polarised): 19 min on 16 vCPUs (AMD EPYC)."]}}